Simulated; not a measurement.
{"formula": "Sr2CaRuO6", "space_group": "Fm-3m", "property": "magnetic ordering temperature, exchange couplings and magnons", "method": {"name": "r²SCAN linear response, with a classical Monte Carlo", "program": "The DFT code and UppASD 6.0.2"}, "notes": ["These values belong to the calculated collinear order, which may well not be the real one, and another order would have others.", "The spins are turned slightly, with all the electrons free to relax, and the energy is mapped on E = −Σ J e·e over pairs of unit vectors, so a positive J favours parallel spins.", "The Curie–Weiss temperature is much rougher than an ordering temperature, and can have the wrong sign where couplings compete.", "A coupling's neighbours are the number of such pairs that an atom of its first site has, on average.", "The remaining notes are on the crystal's structure and ground state.", "Without a U, r²SCAN can turn an insulating oxide or halide with moments into a metal.", "r²SCAN can give a metal moments that are too large, or that the real one lacks, and can choose the wrong order."], "caution": "Some of these results are doubtful; see the notes after them.", "values": {"curie_temperature_K": 139, "mean_field_temperature_K": 226, "curie_weiss_temperature_K": 226, "model_keeps_the_order": true, "magnon_bandwidth_meV": 111, "spin_wave_stiffness_meV_Å2": 123, "exchange_stiffness_pJ_per_m": 0.71, "mean_spins_with_what_they_induce_μB": {"Ru": 2.0}, "chief_couplings": [{"pair": "Ru–Ru", "distance_Å": 5.79, "neighbours": 12, "J_meV": 7.35}, {"pair": "Ru–Ru", "distance_Å": 8.2, "neighbours": 6, "J_meV": -3.81}, {"pair": "Ru–Ru", "distance_Å": 10.04, "neighbours": 24, "J_meV": -0.19}]}, "structure": {"cell": {"a": 8.195}, "sites": [["Sr", "8c", 0.25, 0.25, 0.25], ["Ca", "4a", 0, 0, 0], ["Ru", "4b", 0.5, 0.5, 0.5], ["O", "24e", 0.2686, 0, 0]], "relaxed_in": "r²SCAN", "starting_structure": "a calculated one from the Alexandria database"}, "ground_state": {"method": "r²SCAN", "program": "dft", "energy_above_hull_meV_per_atom": 48, "magnetic_order": "ferromagnetic"}, "notes_on_the_results": {"notes": ["An oxide or a halide without a gap is often a false metal, whose couplings can be far from the real crystal's.", "In this calculation it is a metal.", "All of one atom's couplings add up to: Ru +58.5 meV. The model fades them out between 12 and 24 Å, and each sum is of the faded ones, though the chief couplings are given whole.", "In the model this order is stable against every small turn, so no spiral, canting or other order lies lower.", "Couplings that oppose this order cancel 34% of those that favour it. The Monte Carlo's figure is sensitive to errors in that share.", "The magnons are from linear spin-wave theory without anisotropy. The higher magnons would be broadened by the electrons' spin flips.", "The response is on a k-mesh of 729 points, with a smearing of 0.1 eV.", "A metal's distant couplings converge slowly. In our test on 142 metals of up to 16 atoms, by the force theorem, a k-mesh 1.5 times as fine, with the couplings faded out by 36 Å, changed the mean-field temperature by a median 1%. It changed those stiffnesses and magnon speeds that we would give as values by a median 3%, and one in ten by over 14%, and it reversed the order's stability against small turns in 9 of the metals.", "The remaining notes are on the crystal's structure and ground state.", "The crystal lies 48 meV per atom above another structure of this formula, one from Alexandria in space group P2_1/c.", "The Ru ions lie on a symmetry axis and, by a rough count from the net moment, may have their d level partly filled. Uniform strains that split it led to no clearly lower state, but no run started from a Jahn–Teller distortion that alternates from ion to ion. So r²SCAN could have missed a gap that needs such a distortion, or an order of the orbitals or charges.", "The ground state leaves out spin–orbit coupling, which is strong on Ru, and can change or remove the moments, and with them the order and any gap."]}, "run_times": {"this_property": ["r²SCAN single point with exchange couplings (10 atoms, 9×9×9 k-mesh, spin-polarised): 3.1 min on 4 vCPUs (Intel Xeon).", "UppASD, classical Heisenberg Monte Carlo temperature scan with the model's ground state and spin waves (1 spin and 214 couplings per cell, supercells of some thousands of spins): 8.4 min on 2 vCPUs (AMD EPYC).", "Together these used 29 vCPU-minutes."]}}